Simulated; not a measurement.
{"material": "amorphous SiO₂/largely crystalline HfO₂ with an oxide layer of 50% In and 50% U", "family": "dipole layers between amorphous silica and largely crystalline hafnia", "design": {"dopant": "U", "codopant": "In", "share": 50}, "added_cations_1e14_per_cm2": {"In": 3.63, "U": 3.63}, "method": "Learned potentials made this structure. NEP89 quenched the two films, and PET-MAD relaxed them, and then, with every mass set to 25 u, melted the middle of the stack at 5000 K, held it at 3200 K for 4.5 ps, cooled it to 1400 K in 9 ps and then to 100 K, and relaxed it. r²SCAN at 500 eV (PAW, Γ point, dipole correction) then relaxed it for up to 12 steps, towards 0.12 eV/Å. Atoms tagged 0 stayed where the potentials put them, and those tagged 2 moved as one body. The undoped stacks' and crystalline oxides' values were calculated beforehand in the DFT code, with the same PAW files. A threshold shift is the vacuum step of a blank, which is the same stack with a layer of HfO₂, less this stack's.", "check_against_measurements": "This method missed its check: for six elements, differences between mean shifts were 0.32 V off, where 0.25 was allowed and predicting no change gives 0.44. That supports a large change's direction, and not its size. The other quantities are unchecked. No measured shift was compared for In. No measured shift was compared for U.", "limits": "There is no silicon channel, gate metal or fixed charge, and the layer was put at the interface by hand. The potentials have no explicit long-range electrostatics. PET-MAD's energies favour large dipoles more than r²SCAN's do, so it probably exaggerates differences between layers. The slab's free faces can set its gap. The melt's height is fixed by an assumed volume for each oxide, which the added thickness mostly repeats.", "note": "This is one small glass. Its step scatters from glass to glass by 0.6 to 1.2 V, depending on the layer, so only the mean of many is a prediction. A state's shares are as the DFT code divides it among the atoms, and another division would give other shares.", "zero_of_the_shifts": "The blank only adds HfO₂ to HfO₂, which should shift nothing, yet its vacuum step lies 0.26 ± 0.05 V from that of the stack with no layer, for an unknown cause. So the zero of these shifts is unsure by about that much, and those from the blank were mostly more negative than the measured ones. This layer's mean shift is negative from the blank and positive from the stack with no layer, so the calculation doesn't show which way it moves a threshold.", "threshold_shift_of_all_cells_V": {"mean": -0.14, "standard_error": 0.062, "cells": 125, "mean_from_the_stack_with_no_layer": 0.115}, "r2SCAN": {"vacuum_step_hafnia_less_silica_eV": -2.76, "slab_gap_eV": 1.243, "highest_filled_state_shares": {"O": 0.96, "Si": 0.04, "Hf": 0.0, "In": 0.0, "U": 0.0}, "lowest_empty_state_shares": {"O": 0.13, "Si": 0.0, "Hf": 0.01, "In": 0.0, "U": 0.86}, "threshold_shift_V": 1.657, "largest_force_left_eV_per_angstrom": 0.08, "dopants": {"In": {"effective_coordination_number": 3.91, "oxygen_bond_angstrom": 2.071, "share_of_its_oxygens_on_Si": 0.53, "share_of_its_oxygens_on_Hf": 0.41}, "U": {"effective_coordination_number": 4.99, "oxygen_bond_angstrom": 2.054, "share_of_its_oxygens_on_Si": 0.35, "share_of_its_oxygens_on_Hf": 0.4}}, "Si_O_Si_bridges": 39, "oxygens_on_one_Si": 19, "O_O_bonds": 0}, "structure_from_the_learned_potentials": {"cell_angstrom": [10.5, 10.5, 30.0], "elements": "O Si O Si O O Si Si O Si O Si O O O O Si O O O O Si Si O O O Si O O O O O Si O O O O Si O O O O Si O O Si Si Si O O O Si O O Si O O O O O O Si Si O O O O O Si Si Si Si O O O O O Hf O Hf O Hf O O O O Hf O O O Hf O O O Hf Hf O O O O O Hf O O O Hf O O O O O Hf Hf Hf Hf Hf Hf O O Hf O O O O Hf Hf O Hf O O Hf O Hf O O O O Hf Hf Hf O O O O O In U O O O O U O U In In O U O O O O O O O O In O O O", "tags": "11000111100000111010100001100110101010001001010000001100100111111111110012121112111122121221121111122122122212211212212221221212222211112212121111111111111111111111111111", "positions_angstrom": [[3.351, 8.5, 15.747], [10.03, 1.644, 11.247], [5.775, 4.204, 5.614], [0.482, 7.724, 6.258], [7.397, 4.171, 7.624], [2.792, 3.626, 9.977], [7.095, 1.104, 10.66], [2.454, 7.204, 12.452], [4.635, 6.277, 14.853], [7.151, 4.893, 6.178], [1.87, 5.605, 8.493], [2.647, 4.184, 8.504], [4.549, 8.046, 6.516], [10.038, 4.964, 7.489], [7.0, 2.456, 9.715], [6.336, 5.864, 10.969], [5.891, 7.016, 9.96], [0.224, 9.252, 5.713], [7.435, 7.764, 9.92], [6.677, 8.81, 7.628], [8.514, 0.94, 11.403], [1.114, 0.074, 6.166], [10.056, 5.0, 5.858], [2.691, 8.866, 8.419], [0.391, 0.531, 7.534], [2.245, 7.784, 10.928], [4.374, 7.843, 14.657], [0.072, 7.45, 7.833], [1.223, 1.496, 5.385], [9.598, 9.192, 13.662], [1.186, 1.452, 11.186], [8.544, 4.627, 5.354], [6.012, 2.578, 12.802], [0.797, 4.043, 5.378], [1.502, 10.077, 12.935], [3.434, 2.932, 5.669], [6.805, 10.282, 9.769], [5.918, 7.465, 7.147], [4.088, 4.281, 7.768], [10.306, 6.548, 5.376], [8.261, 7.174, 15.411], [8.363, 1.619, 7.719], [0.286, 5.98, 8.514], [10.07, 5.921, 9.951], [2.669, 10.062, 6.219], [0.572, 4.681, 16.441], [9.507, 0.617, 8.342], [7.537, 9.067, 8.974], [5.611, 6.534, 8.439], [2.092, 7.518, 6.206], [8.942, 9.605, 8.446], [4.738, 3.371, 6.572], [9.891, 3.338, 11.686], [9.939, 1.472, 9.617], [7.131, 2.637, 8.109], [1.788, 3.089, 7.631], [1.054, 7.408, 13.341], [5.706, 2.26, 7.342], [6.842, 6.506, 6.21], [0.361, 0.394, 15.253], [5.996, 1.276, 11.812], [2.288, 0.526, 11.877], [3.766, 1.961, 14.286], [4.71, 8.109, 10.209], [5.385, 2.053, 14.214], [3.68, 8.023, 13.167], [8.854, 3.281, 15.294], [3.227, 1.587, 12.734], [3.191, 8.744, 10.018], [0.115, 10.449, 13.743], [1.808, 2.898, 5.994], [3.081, 8.616, 6.853], [9.033, 5.761, 12.961], [1.991, 8.921, 24.642], [5.532, 4.655, 20.819], [5.492, 8.919, 24.638], [5.082, 4.825, 17.405], [8.856, 0.539, 19.27], [9.835, 5.385, 17.211], [3.742, 2.521, 24.205], [5.808, 8.622, 14.93], [3.856, 8.402, 20.55], [8.844, 7.284, 20.579], [1.992, 9.026, 20.979], [3.744, 3.991, 22.814], [7.244, 3.99, 22.823], [0.109, 9.906, 16.92], [2.0, 6.478, 24.587], [10.258, 1.254, 18.091], [0.241, 3.994, 22.826], [7.241, 2.517, 24.209], [4.07, 9.368, 18.921], [8.454, 9.738, 16.636], [8.991, 6.477, 24.594], [0.2, 3.185, 20.847], [9.163, 5.673, 19.107], [8.996, 9.891, 21.067], [7.246, 9.573, 19.103], [3.35, 0.924, 15.4], [1.995, 3.669, 24.634], [7.246, 1.264, 22.623], [1.993, 5.423, 19.067], [3.75, 6.519, 22.628], [0.234, 1.268, 22.628], [1.717, 1.962, 20.244], [5.494, 5.108, 23.111], [0.239, 9.239, 22.829], [7.245, 6.517, 22.632], [5.371, 2.087, 20.559], [3.74, 9.239, 22.822], [8.99, 3.668, 24.642], [7.321, 8.506, 20.769], [0.099, 8.402, 20.557], [3.743, 7.77, 24.215], [3.711, 10.106, 16.822], [0.241, 7.772, 24.222], [8.992, 5.109, 23.118], [3.544, 6.64, 19.457], [5.493, 1.225, 24.574], [7.242, 7.769, 24.219], [3.741, 1.264, 22.623], [7.428, 4.442, 19.021], [7.244, 9.236, 22.824], [5.493, 6.475, 24.588], [7.176, 3.127, 20.492], [0.24, 2.521, 24.212], [10.117, 9.3, 18.892], [5.493, 10.353, 23.105], [0.244, 6.52, 22.637], [8.99, 8.92, 24.646], [1.99, 10.356, 23.111], [5.489, 3.667, 24.635], [1.839, 1.998, 18.16], [7.61, 6.87, 18.332], [9.032, 4.625, 21.029], [9.038, 2.073, 20.608], [1.99, 1.229, 24.579], [8.99, 10.356, 23.112], [5.461, 0.514, 19.161], [1.995, 5.11, 23.112], [0.522, 6.752, 19.49], [8.988, 1.226, 24.586], [3.018, 3.731, 18.764], [5.766, 7.3, 20.378], [1.948, 5.546, 16.942], [3.616, 4.886, 15.797], [9.919, 7.196, 14.445], [1.978, 4.619, 21.07], [5.463, 9.83, 21.032], [5.438, 7.498, 17.368], [0.286, 8.111, 16.029], [5.68, 5.86, 18.881], [3.874, 1.37, 18.244], [9.429, 3.52, 13.626], [8.383, 5.841, 11.007], [3.253, 3.888, 11.883], [7.531, 3.117, 12.975], [6.94, 8.557, 16.767], [5.723, 10.319, 17.149], [0.267, 4.116, 19.136], [0.324, 5.007, 14.844], [10.111, 1.363, 13.06], [7.193, 1.665, 18.972], [3.131, 10.204, 10.754], [5.187, 3.781, 12.209], [3.132, 3.446, 14.444], [3.605, 3.092, 20.694], [2.578, 5.637, 12.491], [1.13, 3.174, 16.666], [1.892, 10.475, 17.598]]}, "structure_after_r2SCAN": {"cell_angstrom": [10.5, 10.5, 30.0], "elements": "O Si O Si O O Si Si O Si O Si O O O O Si O O O O Si Si O O O Si O O O O O Si O O O O Si O O O O Si O O Si Si Si O O O Si O O Si O O O O O O Si Si O O O O O Si Si Si Si O O O O O Hf O Hf O Hf O O O O Hf O O O Hf O O O Hf Hf O O O O O Hf O O O Hf O O O O O Hf Hf Hf Hf Hf Hf O O Hf O O O O Hf Hf O Hf O O Hf O Hf O O O O Hf Hf Hf O O O O O In U O O O O U O U In In O U O O O O O O O O In O O O", "tags": "11000111100000111010100001100110101010001001010000001100100111111111110012121112111122121221121111122122122212211212212221221212222211112212121111111111111111111111111111", "positions_angstrom": [[2.989, 8.121, 15.737], [9.931, 1.641, 11.259], [5.775, 4.204, 5.614], [0.482, 7.724, 6.258], [7.397, 4.171, 7.624], [2.819, 3.578, 9.953], [7.022, 1.108, 10.639], [2.175, 6.944, 12.36], [4.236, 5.879, 14.891], [7.151, 4.893, 6.178], [1.87, 5.605, 8.493], [2.647, 4.184, 8.504], [4.549, 8.046, 6.516], [10.038, 4.964, 7.489], [6.991, 2.479, 9.722], [6.297, 5.801, 10.933], [5.857, 7.002, 9.964], [0.224, 9.252, 5.713], [7.394, 7.771, 9.94], [6.677, 8.81, 7.628], [8.425, 0.928, 11.405], [1.114, 0.074, 6.166], [10.056, 5.0, 5.858], [2.691, 8.866, 8.419], [0.391, 0.531, 7.534], [2.149, 7.577, 10.845], [4.014, 7.443, 14.671], [0.072, 7.45, 7.833], [1.223, 1.496, 5.385], [9.342, 9.087, 13.623], [1.108, 1.512, 11.336], [8.544, 4.627, 5.354], [5.82, 2.481, 12.862], [0.797, 4.043, 5.378], [1.254, 9.96, 12.912], [3.434, 2.932, 5.669], [6.772, 10.289, 9.742], [5.918, 7.465, 7.147], [4.088, 4.281, 7.768], [10.306, 6.548, 5.376], [7.958, 7.08, 15.406], [8.363, 1.619, 7.719], [0.286, 5.98, 8.514], [10.067, 5.899, 9.958], [2.669, 10.062, 6.219], [0.205, 4.45, 16.484], [9.507, 0.617, 8.342], [7.537, 9.067, 8.974], [5.611, 6.534, 8.439], [2.092, 7.518, 6.206], [8.942, 9.605, 8.446], [4.738, 3.371, 6.572], [9.695, 3.298, 11.674], [9.945, 1.42, 9.648], [7.131, 2.637, 8.109], [1.788, 3.089, 7.631], [0.752, 7.283, 13.176], [5.706, 2.26, 7.342], [6.842, 6.506, 6.21], [0.106, 0.168, 15.279], [5.889, 1.277, 11.767], [2.119, 0.393, 11.902], [3.622, 1.666, 14.319], [4.639, 8.044, 10.255], [5.237, 1.834, 14.246], [3.408, 7.666, 13.161], [8.708, 3.034, 15.312], [3.165, 1.325, 12.755], [3.102, 8.618, 10.015], [-0.114, 10.334, 13.737], [1.808, 2.898, 5.994], [3.081, 8.616, 6.853], [8.82, 5.664, 12.938], [1.593, 8.445, 24.644], [5.147, 4.227, 20.8], [5.093, 8.442, 24.64], [4.72, 4.429, 17.471], [8.453, 0.134, 19.196], [9.45, 5.092, 17.265], [3.344, 2.045, 24.206], [5.474, 8.198, 14.974], [3.463, 8.028, 20.542], [8.481, 6.89, 20.624], [1.606, 8.677, 20.992], [3.346, 3.515, 22.816], [6.845, 3.513, 22.825], [-0.267, 9.619, 16.882], [1.602, 6.002, 24.589], [9.903, 0.92, 18.094], [-0.157, 3.518, 22.828], [6.843, 2.041, 24.211], [3.671, 8.984, 18.908], [8.101, 9.558, 16.831], [8.593, 6.001, 24.596], [-0.196, 2.74, 20.842], [8.802, 5.288, 19.167], [8.595, 9.493, 21.039], [6.836, 9.172, 19.108], [3.211, 0.547, 15.361], [1.597, 3.193, 24.636], [6.847, 0.788, 22.625], [1.618, 5.053, 19.133], [3.352, 6.043, 22.63], [-0.164, 0.792, 22.63], [1.334, 1.566, 20.211], [5.096, 4.632, 23.113], [-0.159, 8.763, 22.831], [6.846, 6.041, 22.634], [5.001, 1.659, 20.6], [3.342, 8.763, 22.824], [8.591, 3.192, 24.644], [6.945, 8.103, 20.762], [-0.283, 8.048, 20.547], [3.345, 7.294, 24.217], [3.341, 9.726, 16.81], [-0.157, 7.296, 24.224], [8.593, 4.633, 23.12], [3.167, 6.263, 19.486], [5.095, 0.749, 24.576], [6.844, 7.293, 24.22], [3.342, 0.788, 22.625], [7.042, 4.075, 19.017], [6.846, 8.76, 22.826], [5.095, 5.999, 24.59], [6.795, 2.726, 20.469], [-0.158, 2.045, 24.214], [9.793, 8.937, 18.868], [5.094, 9.877, 23.107], [-0.155, 6.044, 22.639], [8.591, 8.444, 24.648], [1.592, 9.88, 23.113], [5.091, 3.191, 24.637], [1.447, 1.672, 18.126], [7.228, 6.521, 18.402], [8.625, 4.179, 21.036], [8.646, 1.645, 20.57], [1.592, 0.753, 24.581], [8.592, 9.88, 23.114], [5.066, 0.126, 19.174], [1.596, 4.634, 23.114], [0.151, 6.37, 19.543], [8.59, 0.75, 24.587], [2.622, 3.353, 18.743], [5.375, 6.89, 20.426], [1.575, 5.276, 17.029], [3.225, 4.531, 15.912], [9.642, 7.066, 14.334], [1.592, 4.186, 21.074], [5.069, 9.408, 21.031], [5.092, 7.121, 17.394], [0.014, 7.841, 15.939], [5.337, 5.508, 18.894], [3.516, 0.996, 18.25], [9.233, 3.405, 13.653], [8.328, 5.691, 10.874], [3.053, 3.685, 11.9], [7.329, 3.056, 13.089], [6.616, 8.216, 16.758], [5.379, 9.9, 17.148], [-0.126, 3.728, 19.158], [0.018, 4.89, 14.892], [9.949, 1.304, 13.12], [6.787, 1.281, 18.952], [2.911, 10.05, 10.78], [4.961, 3.72, 12.4], [2.879, 3.09, 14.538], [3.234, 2.672, 20.659], [2.138, 5.363, 12.435], [0.763, 2.929, 16.648], [1.528, 10.15, 17.546]]}, "run_times": ["melt and quench of 2 cells with the learned potential PET-MAD, 64 runs (170 atoms): 2,720 to 5,560 s each on 4 vCPUs (AMD EPYC, Intel Xeon).", "r²SCAN relaxation, 128 runs (170 atoms): 458 to 3,159 s each on 16 vCPUs (AMD EPYC, Intel Xeon).", "HSE06 single point, 4 runs (170 atoms): 828 to 1,350 s each on 16 vCPUs (AMD EPYC, Intel Xeon)."]}